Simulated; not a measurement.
{"formula": "Zr3Si", "space_group": "Pnma", "property": "plasma frequency and Fermi velocity", "method": {"name": "r²SCAN", "program": "The DFT code and BoltzTraP2 26.3.1", "known_error": "In our tests on 28 metals, its plasma frequencies missed the measured ones by 13% in the median and were mostly too high, most of all in the magnets Fe and FeSn, at 1.7 and 2.6 times the measured."}, "notes": ["BoltzTraP2 interpolated the bands from 1920 irreducible k-points. The sums over the Fermi surface are at 300 K, without spin–orbit coupling. The plasma frequency is Drude's, unscreened. All electrons are taken to have one mean free path λ, which isn't calculated. Correlations that make electrons heavier are left out."], "values": {"plasma_frequency_eV": 2.25, "rms_fermi_velocity_1e5_m_per_s": 2.28, "resistivity_times_mean_free_path_1e-16_ohm_m2": 23.8, "lowest_plasma_frequency_eV": 1.83, "highest_plasma_frequency_eV": 2.5, "resistivity_times_mean_free_path_along_best_axis_1e-16_ohm_m2": 19.7, "resistivity_times_mean_free_path_along_worst_axis_1e-16_ohm_m2": 35.3}, "structure": {"cell": {"a": 6.999, "b": 8.517, "c": 5.612}, "sites": [["Zr", "4c", 0.0246, 0.25, 0.1193], ["Zr", "8d", 0.1856, 0.0426, 0.6383], ["Si", "4c", 0.3872, 0.25, 0.9145]], "relaxed_in": "r²SCAN", "starting_structure": "a calculated one from the Alexandria database"}, "ground_state": {"method": "r²SCAN", "program": "dft", "energy_above_hull_meV_per_atom": 69, "magnetic_order": "none"}, "notes_on_the_results": {"notes": ["The plasma frequency is 2.50 eV along b, 2.36 along a and 1.83 along c, with a root mean square of 2.25. On their own k-mesh, these sums have 0.78 states per eV and atom at the Fermi level.", "The resistivity times λ is 19.7 × 10⁻¹⁶ Ω m² along b, 21.3 along a and 35.3 along c, with a harmonic mean of 23.8.", "The remaining notes are on the crystal's structure and ground state.", "Another structure of this formula, one from the Materials Project in space group P4_2/n, lies 45 meV per atom below the crystal."]}, "run_times": {"this_property": ["r²SCAN single point with band energies, 10 runs (16 atoms, 144 k-points): from 11 s (bands at 54 k-points) to 51 s (bands at 960 k-points) on 16 vCPUs (AMD EPYC), summing to 4.7 min.", "BoltzTraP2, band interpolation and Boltzmann transport, 5 runs (16 atoms, 10 bands): from 3 s (54 irreducible k-points) to 35 s (1,920 irreducible k-points) on 4 vCPUs, summing to 53 s.", "Together these used 79 vCPU-minutes."]}}